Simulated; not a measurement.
{"formula": "V4O5F7", "space_group": "P1", "property": "magnetic ground state among collinear orders", "method": {"name": "r²SCAN+U (U = 1 eV on V)", "program": "dft", "known_error": "On oxides and halides with a U in our tests, it told rightly whether a magnet has a net moment or is an antiferromagnet in 158 of 184, missed measured ordered moments by 0.3 μB on average, and gave an order to 10 of 11 that really have none. Its competing phases and elements may have used any of our builds. Put on one zero, their energies agreed within 0.13 meV per atom in nine of ten, but about one magnetic run in fifty ended in another state."}, "notes": ["The moments are spins alone, and a site's is that within a sphere whose radius is about 0.4 of its atom's shortest bond.", "A label such as V1 counts that element's sites, in the structure's order.", "In our tests on five chlorides and bromides, the gap in r²SCAN with a U was up to 1.5 eV too narrow. We have tested no fluoride, whose gap may be several eV too narrow.", "A U can give moments to a compound with one d electron that really has none, as it does the metal SrVO₃, and VO₂, whose ions really pair."], "caution": "Some of these results are doubtful; see the notes after them.", "values": {"magnetic_order": "antiferromagnetic", "kind_of_order_is_decided_in_this_method": false, "net_moment_μB_per_formula_unit": 0.0, "site_moments_μB": {"V1": [0.68, -0.68], "V2": [0.14, -0.14], "V3": [0.76, -0.76], "V4": [0.78, -0.78], "O2": [0.08, -0.08], "O3": [0.14, -0.14], "O4": [0.15, -0.15], "O5": [0.1, -0.1]}, "list_of_orders": [{"order": "the ground state's order (spins opposed in none of the V3–V4 pairs at 3.51 Å, all of the V1–V4 pairs at 3.64 Å, all at 3.68 Å, none of the V3–V4 pairs at 3.72 Å, all of the V1–V4 pairs at 3.82 Å and none of the V1–V3 pairs at 5.10 Å)", "energy_meV_per_magnetic_atom": -3.1}, {"order": "spins opposed in none of the V3–V4 pairs at 3.51 Å, all of the V1–V4 pairs at 3.64 Å, all at 3.68 Å, none of the V3–V4 pairs at 3.72 Å, all of the V1–V4 pairs at 3.82 Å and all of the V1–V3 pairs at 5.10 Å", "energy_meV_per_magnetic_atom": -2.7}, {"order": "spins opposed in none of the V3–V4 pairs at 3.51 Å, none of the V1–V4 pairs at 3.64 Å, none at 3.68 Å, all of the V3–V4 pairs at 3.72 Å, all of the V1–V4 pairs at 3.82 Å and none of the V1–V3 pairs at 5.10 Å", "energy_meV_per_magnetic_atom": -2.0}, {"order": "parallel spins", "energy_meV_per_magnetic_atom": 0}, {"order": "spins opposed in all of the V3–V4 pairs at 3.51 Å, all of the V1–V4 pairs at 3.64 Å, all at 3.68 Å, all of the V3–V4 pairs at 3.72 Å, all of the V1–V4 pairs at 3.82 Å and none of the V1–V3 pairs at 5.10 Å", "energy_meV_per_magnetic_atom": 30}]}, "structure": {"cell": {"a": 5.141, "b": 5.249, "c": 8.841, "alpha": 106.07, "beta": 90.06, "gamma": 119.07}, "sites": [["V", "1a", 0, 0, 0], ["V", "1a", 0.2068, 0.5286, 0.7589], ["V", "1a", 0.456, 0.0182, 0.4888], ["V", "1a", 0.7378, 0.519, 0.2578], ["O", "1a", 0.0585, 0.3068, 0.8669], ["O", "1a", 0.0906, 0.7832, 0.8205], ["O", "1a", 0.0979, 0.805, 0.4114], ["O", "1a", 0.561, 0.301, 0.3681], ["O", "1a", 0.9531, 0.7884, 0.1122], ["F", "1a", 0.429, 0.2858, 0.0686], ["F", "1a", 0.4375, 0.3058, 0.6673], ["F", "1a", 0.47, 0.7862, 0.6158], ["F", "1a", 0.5869, 0.7973, 0.3211], ["F", "1a", 0.5841, 0.8001, 0.9048], ["F", "1a", 0.9288, 0.283, 0.5721], ["F", "1a", 0.9418, 0.304, 0.1607]], "relaxed_in": "r²SCAN+U (U = 1 eV on V)", "starting_structure": "a calculated one from the Materials Project"}, "ground_state": {"method": "r²SCAN+U", "program": "dft", "energy_above_hull_meV_per_atom": 12}, "notes_on_the_results": {"notes": ["By their coarse meshes of k-points, the list's energies can be several meV off.", "Another structure of this formula, one from the Materials Project in space group P1 too but with its atoms arranged differently, lies 6 meV per atom below the crystal.", "The magnetic order is undecided, since the lowest states are too close to rank with confidence. One of them has a net moment of 1.0 μB per formula unit, and the values are for another. Spins are parallel out to 3.53 Å, and opposed in all of the V1–V4 pairs at 3.64 Å and in all at 3.68 Å. The spins form (001) layers 1.9 to 4.3 Å apart, three up and three down. The pairs that O or F bridges at over 140° are V–O–V at 3.51 to 3.64 Å (158 to 162°), 1/3 opposed; and V–F–V at 3.68 to 3.82 Å (142 to 157°), 2/3 opposed.", "This is the lowest state found from 33 collinear starts. The list's distances and energies, per magnetic atom, are from rougher runs with fewer k-points, on the structure relaxed from parallel spins. With the full k-points, and relaxed only where that promised a gain, this state lies 3.1 meV per magnetic atom below parallel spins. Relaxing this order promised next to no gain, so its structure is the one to which the parallel start relaxed. The list leaves out further states, from −1.9 up. The atoms that count as magnetic here are 3/4 of the V.", "The electrons with a U may settle in several states, and this is the lowest that a search found in this cell."]}}